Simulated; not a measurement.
{"formula": "CaIn5", "space_group": "Immm", "property": "relaxed structure and formation energy", "method": {"name": "r²SCAN", "program": "dft", "known_error": "On alloys and other crystals with few anions or none in our tests, it missed measured formation enthalpies by 0.05 eV per atom and volumes by 1.5% on average. Its competing phases and elements may have used any of our builds. Put on one zero, their energies agreed within 0.13 meV per atom in nine of ten, but about one magnetic run in fifty ended in another state."}, "notes": ["The hull is built from a list of measured and predicted phases of these elements, in the same method. Most of those were relaxed by a learned potential and then loosely by DFT, which in a few left the potential's cell as it was.", "The states at the Fermi level are averaged over about 0.1 eV.", "A label such as In1 counts that element's sites, in the structure's order.", "The formation energy is relative to fcc Ca and tetragonal In."], "structure": {"cell": {"a": 5.16, "b": 6.559, "c": 9.259}, "sites": [["Ca", "2a", 0, 0, 0], ["In", "2d", 0.5, 0, 0.5], ["In", "8l", 0, 0.2474, 0.3337]], "relaxed_in": "r²SCAN", "before_relaxation": {"source": "a calculated one from the Alexandria database", "space_group": "Immm", "cell": {"a": 4.917, "b": 6.53, "c": 10.061}, "sites": [["Ca", "2a", 0, 0, 0], ["In", "2d", 0.5, 0, 0.5], ["In", "8l", 0, 0.2476, 0.3372]]}}, "values": {"formation_energy_eV_per_atom": -0.271, "energy_above_hull_meV_per_atom": 35, "cohesive_energy_eV_per_atom": 2.62, "band_gap_eV": 0.0, "states_at_fermi_level_per_eV_per_atom": 0.42, "unenhanced_sommerfeld_coefficient_mJ_per_K2_per_mol_of_atoms": 1.0, "density_g_per_cm3": 6.51, "volume_Å3_per_atom": 26.11, "magnetic_order": "none", "dimensions_of_bonding": 3, "is_polar": false, "nearest_neighbours_Å": {"In–In": 3.01, "Ca–In": 3.28}, "neighbours": {"Ca": "14 In (2 at 3.28, 8 at 3.43 and 4 at 3.49 Å)", "In1": "2 Ca at 3.28 Å and 12 In (8 at 3.41 and 4 at 3.51 Å)", "In2": "8 In at 3.01 to 3.51 Å and 3 Ca (2 at 3.43 and 1 at 3.49 Å)"}, "lowest_mixture_of_other_formulas": [{"formula": "CaIn2", "space_group": "P6_3/mmc", "share_of_atoms": 0.5, "formation_energy_eV_per_atom": -0.594, "structure_is_from": "the Materials Project"}, {"formula": "In", "space_group": "Cmce", "share_of_atoms": 0.5, "formation_energy_eV_per_atom": -0.019, "lies_below_the_elements_reference": true, "structure_is_by_analogy": true}], "energy_above_that_mixture_meV_per_atom": 35}, "notes_on_the_results": {"notes": ["DFT reaches this structure both by itself and after a learned potential has taken the relaxation's first steps. No distortion of lower symmetry was looked for, except any that an order of spins or orbitals brings, so the crystal may be unstable against one.", "Another structure of this formula, one from Alexandria in space group Cmmm, lies 14 meV per atom above the crystal.", "No moments survive from a start with parallel spins."]}, "run_times": {"relaxation_and_ground_state": ["The learned potential PET-MAD, first guess at the structure, which DFT may not use (6 atoms): 11 s on 4 vCPUs (AMD EPYC).", "r²SCAN single point, 8 runs (6 atoms): from 7 s (240 k-points, light settings) to 13 s (240 k-points, spin-polarised, light settings) on 4 vCPUs, summing to 87 s.", "r²SCAN relaxation, 3 runs (6 atoms): from 20 s (96 k-points, 8 steps) to 25 s (240 k-points, 6 steps) on 4 vCPUs, summing to 69 s.", "r²SCAN relaxation, 2 runs (6 atoms, 576 k-points): 9 s (5 steps) and 12 s (6 steps) on 16 vCPUs (AMD EPYC).", "r²SCAN single point with band energies (6 atoms, 288 k-points, bands at 231 k-points): 9 s on 16 vCPUs (AMD EPYC).", "Together these used 19 vCPU-minutes."]}}